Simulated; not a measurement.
{"formula": "Sc4CuAl12", "space_group": "Im-3m", "property": "electric field gradients and quadrupole couplings", "method": {"name": "r²SCAN", "program": "dft", "known_error": "In our tests on 74 crystals, 83 quadrupole couplings of various elements lay typically 10% from the measured ones, and within 25% four times in five, though small ones can be far off."}, "notes": ["The gradients are for atoms at rest. Vzz is the tensor's principal value of largest size. A coupling is the size of eQVzz/h, for the isotope's tabulated quadrupole moment Q (Stone, IAEA, INDC(NDS)-0833, 2021). A site's number counts its element's sites in the structure's order."], "caution": "Some of these results are doubtful; see the notes after them.", "structure": {"cell": {"a": 8.331}, "sites": [["Sc", "8c", 0.25, 0.25, 0.25], ["Cu", "2a", 0, 0, 0], ["Al", "12d", 0.25, 0, 0.5], ["Al", "12e", 0.2875, 0, 0]], "relaxed_in": "r²SCAN", "starting_structure": "a calculated one from the Alexandria database"}, "values": {"sites": {"Sc": {"Vzz_1e21_V_per_m2": 2.38, "asymmetry": 0.0, "isotope": "45Sc", "quadrupole_coupling_size_MHz": 12.7, "highest_NQR_line_MHz": 2.71}, "Cu": {"Vzz_1e21_V_per_m2": 0.0}, "Al1": {"Vzz_1e21_V_per_m2": 1.48, "asymmetry": 0.0, "Vzz_axis": "along ⟨100⟩", "isotope": "27Al", "quadrupole_coupling_size_MHz": 5.24, "highest_NQR_line_MHz": 1.57}, "Al2": {"Vzz_1e21_V_per_m2": 0.49, "asymmetry": 0.0, "Vzz_axis": "along ⟨100⟩ (towards a neighbouring Cu)", "isotope": "27Al", "quadrupole_coupling_size_MHz": 1.73, "highest_NQR_line_MHz": 0.519}}}, "ground_state": {"method": "r²SCAN", "program": "dft", "energy_above_hull_meV_per_atom": 57, "magnetic_order": "none"}, "notes_on_the_results": {"notes": ["By Löwdin's projections, Al1's p orbital along the axis of Vzz holds 0.66 electrons, and the two across it 0.81 each on average; Al2's p orbital along the axis of Vzz holds 0.76 electrons, and the two across it 0.80 each on average. These counts move charge from anions to cations, so they compare only between sites with like neighbours, and to about 0.03 electron. In our tests an imbalance of under 0.2 electron followed the gradient poorly.", "At Sc, a coarser mesh of k-points may change the gradient by up to a quarter, or by 0.04 × 10²¹ V/m² where it is small."]}, "run_times": {"this_property": ["r²SCAN single point with electric field gradients (17 atoms, 9×9×9 k-mesh): 6 s on 16 vCPUs (AMD EPYC).", "r²SCAN single point with electric field gradients (17 atoms, 7×7×7 k-mesh): 11 s on 4 vCPUs (AMD EPYC).", "r²SCAN single point (17 atoms, 7×7×7 k-mesh): 16 s on 4 vCPUs (AMD EPYC).", "Together these used 3.4 vCPU-minutes."]}}